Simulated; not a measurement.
{"formula": "Cs2NaGaF6", "space_group": "R-3m", "property": "band gap under pressure", "method": {"name": "r²SCAN, from cells of slightly less and more volume with the shape and atoms relaxed, at 0 K", "program": "dft", "known_error": "In our tests of r²SCAN on nine mostly stiff crystals without moments, the gap's dE/d ln V was on average 1.0 eV from the measured one and its dE/dP 7 meV per GPa, though a soft crystal's error per GPa can be many times that."}, "notes": ["The remaining notes are on the crystal's structure and ground state.", "The gap of a halide in r²SCAN is typically 25 to 35% too narrow, by our tests."], "structure": {"cell": {"a": 6.227, "c": 30.17}, "sites": [["Cs", "6c", 0, 0, 0.1278], ["Cs", "6c", 0, 0, 0.2818], ["Na", "6c", 0, 0, 0.403], ["Ga", "3a", 0, 0, 0], ["Ga", "3b", 0, 0, 0.5], ["F", "18h", 0.1411, 0.8589, 0.4621], ["F", "18h", 0.1458, 0.8542, 0.036]], "relaxed_in": "r²SCAN", "starting_structure": "a calculated one from the Materials Project"}, "values": {"gap_slope_with_pressure_meV_per_GPa": 137, "gap_slope_with_log_volume_eV": -5.45, "least_direct_gap_slope_with_log_volume_eV": -5.83, "hydrostatic_bulk_modulus_GPa": 39.8}, "ground_state": {"method": "r²SCAN", "program": "dft", "energy_above_hull_meV_per_atom": 0, "band_gap_eV": 7.3, "magnetic_order": "none"}, "notes_on_the_results": {"notes": ["With 2% less and more volume (steps of 0.02 in ln V), and the shape and atoms relaxed, the pressure changes by +0.84 and −0.75 GPa, which is a bulk modulus of 39.8 GPa. Each 1% of volume changes a by 0.34% and c by 0.32%.", "The r²SCAN gap changes by +109 meV when squeezed and by −109 meV when stretched, so dE/d ln V is −5.45 eV and dE/dP is 136.8 meV per GPa.", "The least direct gap changes by +118 meV when squeezed and by −115 meV when stretched, so its dE/d ln V is −5.83 eV and its dE/dP is 146.4 meV per GPa."]}, "run_times": {"this_property": ["r²SCAN relaxation in a fixed cell, 5 runs (20 atoms, 108 k-points): from 7 s (1 step) to 13 s (4 steps) on 16 vCPUs (AMD EPYC), summing to 52 s.", "r²SCAN single point with band energies, 3 runs (20 atoms, 32 k-points): from 13 s to 14 s (both of those: bands at 22 k-points) on 4 vCPUs (AMD EPYC), summing to 40 s.", "Together these used 17 vCPU-minutes."]}}